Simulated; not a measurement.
{"property": "XPS core-level shifts at a defect", "host": "zinc-blende GaAs", "formula": "GaAs", "space_group": "F-43m", "defect": "Mg on a site of Ga next to O on a site of As", "symbol": "Mg_Ga–O_As(0)", "charge": 0, "series": ["Core-level shifts of Mg in zinc-blende GaAs", "Core-level shifts of O in zinc-blende GaAs", "Core-level shifts of the host's atoms around a guest on a site of Ga next to O on a site of As in zinc-blende GaAs"], "method": "Every value is calculated by DFT, and not measured, in the plane-wave PAW program VASP 6.6.1. The cell has 216 sites, on a lattice from r²SCAN in our DFT code, with one mean-value k-point, a cutoff of 410 eV, a finer grid for the density than usual and the PAW files As_GW, Ga_GW, Mg_GW and O. The start is the lowest state of this charge in an earlier search of many sites, shapes and spins, in r²SCAN and HSE06. Its relaxation is in the meta-GGA r²SCAN, as a closed shell. That state's bonds, charges and core levels are used to choose at most three atoms, within 5.5 Å of the defect. On that structure, r²SCAN, the screened hybrid HSE06 and the GGA PBEsol give each one's binding energy as the difference of two total energies (ΔSCF), without and with a whole core hole. Its electron leaves the cell, the valence electrons relax, and the atoms and the other core electrons are held. The hole has no spin, and there is no spin–orbit coupling. Such an energy holds a constant of the PAW file, so only its shift is given, from a reference in the same supercell. Our own code aligns each cell with the perfect one by its far atoms' core levels, and takes out the potential of a charged defect's images, as Kumagai and Oba's point charges (Phys. Rev. B 89, 195205) in the crystal's calculated static permittivity. Bader charges are from critic2, with the smooth valence density summed in the whole density's basins, so they can differ from all-electron ones. The warm-ups start from neutral atoms' density, which in a charged cell draws a harmless warning from VASP's mixer (BRMIX).", "definitions": "A positive shift is to a higher binding energy. It's that between two peaks of one sample, with one Fermi level, in the limit of few defects. A defect that moves the Fermi level also moves all the peaks together, which isn't counted. A charged defect's own potential is counted, with no screening by free carriers or by a nearby defect of the other sign. The initial-state part is from the Kohn–Sham core level in the ground state, and the screening part is the rest, which is negative where the electrons screen the hole better than at the reference. The final state is the one that an SCF with a closed shell reached, and there are no satellites, widths or intensities. Few atoms lie beside a dilute defect, so a shift doesn't show that its peak could be seen. A small v is a vacancy.", "lab_check": "This method missed its lab check, whose mark was a mean miss of 25%. On 36 shifts of a host's atom with one or two known bonds changed, r²SCAN's mean miss was 0.63 eV, or 56% of the measured shifts' mean size (59% in HSE06 and 52% in PBEsol). Of the 34 that were measured at 0.3 eV or more, it gave 33 the right sign and 1 almost no shift, but it gave the smaller shift of Si–H in silicon the wrong sign. All are lines of O, C, Si, Ge or As, so no metal's line was checked, and none was measured at a lone defect in a bulk crystal. They are of the same bond at a surface, at an interface or in a film, where its strain, screening and charge differ. Our shift was too large in 13 of the 14 where our defect was charged (mostly O–H), and too small in 15 of the 22 where it was neutral. On 6 shifts between two forms of a guest, mostly in heavily doped or implanted samples, r²SCAN's mean miss was 2.55 eV (89%), with every sign right. Most of that miss is from two shifts in SiO₂ between forms of opposite charge, which it made about 2.5 times too large.", "known_error": "In our tests in r²SCAN, a cell about twice as large moved 35 shifts at 16 charged defects by a mean 0.02 eV (1.5% of their mean size) and at most 0.08, and 12 shifts at 6 neutral ones by a mean 0.04 eV (6%) and at most 0.15, at a deep defect in silicon. A cutoff of 600 eV with harder PAW files for the light elements moved 20 shifts by a mean 0.01 eV (0.7%). Like atoms' core levels in the perfect cells differ by up to 0.04 eV, and mostly by under 0.01, so a shift of under 0.1 eV means little. Searching 61 defects again, with three times the random moves, found a lower state at 7 of their 183 stable charges (4%).", "notes": ["With one k-point, atoms that should be alike beside a deep defect in silicon can differ in their places and shifts, and the most shifted of them is the one given. This host's narrow gap probably gives it the same error.", "In our test on one pair of gas molecules, the frozen core of this PAW file for Mg made the Mg 2p shift 13% larger than all-electron ΔSCF's in PySCF.", "This PAW file for As freezes the shallow 3d shell that holds the hole, which can put its shifts off, above all beside O or F. "], "lines": [{"line": "Mg 2p", "atom": "Mg1", "which": "the defect's own Mg", "neighbours_in_r²SCAN": "1 O at 2.00 Å and 3 As at 2.60 to 2.64 Å", "Bader_charge_in_r²SCAN_e": 1.59, "against": "the line of Mg_Ga(-1) in the same crystal", "shift_eV": {"r²SCAN": 1.08, "HSE06": 1.11, "PBEsol": 1.0}, "agreement_between_methods": "The three methods agree on the sign. They span 0.11 eV, or 10% of their mean size.", "parts_in_r²SCAN_eV": {"initial_state": 0.83, "screening": 0.25}, "alignment_and_images_included_in_r²SCAN_eV": 0.13, "reference_sites_in_r²SCAN": [{"neighbours": "4 As at 2.54 Å", "Bader_charge_e": 1.53}]}, {"line": "O 1s", "atom": "O2", "which": "the defect's own O", "neighbours_in_r²SCAN": "2 Ga at 1.97 Å and 1 Mg at 2.00 Å", "Bader_charge_in_r²SCAN_e": -1.3, "against": "the line of O_As(+1) in the same crystal", "note": "With the hole in the reference the far atoms feel only part of the charge that they do of a hole in the perfect crystal (73% in PBEsol). So some charge may have fallen towards that hole, or another final state may lie close by, and this shift is less sure.", "shift_eV": {"r²SCAN": -0.37, "HSE06": -0.41, "PBEsol": -0.38}, "agreement_between_methods": "The three methods agree on the sign. They span 0.04 eV, or 10% of their mean size.", "parts_in_r²SCAN_eV": {"initial_state": -0.68, "screening": 0.31}, "alignment_and_images_included_in_r²SCAN_eV": -0.18, "reference_sites_in_r²SCAN": [{"neighbours": "3 Ga at 2.02 Å", "Bader_charge_e": -1.17}]}, {"line": "As 3d", "atom": "As5", "which": "the As whose bonds the defect changes most, or one of several such, which is on or near a site of its own, 2.6 Å from the nearest part of the defect", "neighbours_in_r²SCAN": "3 Ga at 2.42 to 2.43 Å and 1 Mg at 2.60 Å", "Bader_charge_in_r²SCAN_e": -0.9, "against": "the line of As in the perfect crystal", "shift_eV": {"r²SCAN": -0.5, "HSE06": -0.5, "PBEsol": -0.45}, "agreement_between_methods": "The three methods agree on the sign. They span 0.05 eV, or 10% of their mean size.", "parts_in_r²SCAN_eV": {"initial_state": -0.57, "screening": 0.07}, "alignment_and_images_included_in_r²SCAN_eV": -0.04, "reference_sites_in_r²SCAN": [{"neighbours": "4 Ga at 2.45 Å", "Bader_charge_e": -0.67}]}], "structure_in_r²SCAN": {"shape": "One Mg lies 0.58 Å from a 4-fold site of Ga, with 1 O at 2.00 Å, 3 As at 2.60 to 2.64 Å and 2 Ga at 3.33 Å. One O lies 0.49 Å from a 4-fold site of As, with 2 Ga at 1.97 Å and 1 Mg at 2.00 Å. Those two atoms are 2.00 Å apart.", "largest_force_eV_per_Å": 0.03, "triplet_above_the_closed_shell_at_this_structure_and_k_point_eV": 1.38, "nearest_and_most_shifted_atoms": {"columns": "atom, x, y and z (Å from the defect's middle), Bader charge (e), and initial-state shift (eV; As 3d, Ga 2p, Mg 2p and O 1s) from its own site in the perfect crystal, or for one of the defect's own atoms from its reference. The initial-state shifts of Ga are rough here, with the d shell frozen, which has moved them by up to 0.6 eV, or more than their size", "rows": ["Mg1 -0.723 0.491 0.491 +1.59 +0.83", "O2 0.723 -0.491 -0.491 -1.30 -0.68", "Ga3 1.672 -1.816 0.615 +0.92 +0.40", "Ga4 1.671 0.617 -1.817 +0.92 +0.40", "As5 0.296 2.184 2.177 -0.90 -0.57", "As6 -2.480 -0.624 2.116 -0.89 -0.47", "As7 -2.478 2.122 -0.624 -0.89 -0.48", "Ga8 -1.401 -2.306 -2.312 +0.64 +0.76", "As9 3.107 -0.584 2.189 -0.68 -0.05", "As10 3.108 2.193 -0.589 -0.68 -0.04", "As11 3.079 -3.405 -0.657 -0.67 +0.08", "As12 3.078 -0.653 -3.408 -0.67 +0.09", "As13 0.289 -3.339 2.092 -0.68 +0.05", "As14 0.291 2.095 -3.344 -0.68 +0.05", "Ga15 1.703 0.850 3.623 +0.66 -0.20", "Ga16 1.705 3.628 0.846 +0.66 -0.20", "As17 0.306 -3.498 -3.500 -0.66 +0.25"]}, "references": {"Mg_Ga(-1)": "One Mg lies on a 4-fold site of Ga, with 4 As at 2.54 Å.", "O_As(+1)": "One O lies 0.49 Å from a 4-fold site of As, with 3 Ga at 2.02 Å."}, "primitive_cell_Å": ["2.8340 -2.8341 0.0000", "-2.8340 0.0000 -2.8340", "2.8340 2.8341 0.0000"], "supercell_matrix": [[3, 6, 3], [3, 0, 3], [3, 0, -3]], "nearest_image_Å": 17}, "run_times": ["r²SCAN relaxation in VASP, with core levels and a triplet's single point, 3 runs (216 atoms): 1,041 to 3,541 s each on 16 vCPUs (AMD EPYC).", "r²SCAN relaxation of the perfect cell in VASP, with core levels (216 atoms): 655 s on 16 vCPUs (AMD EPYC).", "r²SCAN single point in VASP, and its Bader charges in critic2, 4 runs (216 atoms): 820 to 1,011 s each on 16 vCPUs (AMD EPYC, Intel Xeon).", "r²SCAN single points without a core hole and with each, in VASP, from a semilocal warm-up, 4 runs (216 atoms): 981 to 2,356 s each on 16 vCPUs (AMD EPYC, Intel Xeon).", "HSE06 single point without a core hole, in VASP, from a semilocal warm-up, 4 runs (216 atoms): 1,531 to 3,657 s each on 16 vCPUs (AMD EPYC, Intel Xeon).", "HSE06 single point with a core hole, in VASP, from a semilocal warm-up, 6 runs (216 atoms): 2,248 to 3,016 s each on 16 vCPUs (AMD EPYC, Intel Xeon).", "PBEsol single points without a core hole and with each, in VASP, from a semilocal warm-up, 4 runs (216 atoms): 564 to 1,299 s each on 16 vCPUs (AMD EPYC).", "PBEsol single point without a core hole, in VASP, from a semilocal warm-up (216 atoms): 140 s on 16 vCPUs (Intel Xeon)."]}